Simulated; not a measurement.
{"material": "amorphous Sb₁₇Te₈₃", "family": "selector and phase-change alloys", "design": {"base": "Te", "second": "Sb", "second_percent": 17, "third": null, "third_percent": 0, "fourth": null, "fourth_percent": 0}, "nominal_atomic_percent": {"Sb": 17.0, "Te": 83.0}, "method": "One cell of this glass, which learned potentials quenched from the melt and DFT then relaxed. One cell's values scatter about the glass's. The melts were cooled under a load, which was chosen to bring six trial glasses near their measured densities. So fast a quench leaves more disorder than a real glass has, and the composition may really crystallise or unmix. VASP then calculated the cells in r²SCAN+rVV10 at one k-point, without spin. A cell counts as relaxed if no force is over 0.15 eV/Å. A learned potential proposes how the ions follow a strain or a field, and directions in which it slides are pinned. That can leave one cell's modulus a fifth too high. The moduli are Voigt's averages, an upper bound. Neighbours are counted within 0.4 Å of the sum of their covalent radii but not across four-membered rings, and their means are over the atoms. The mean bond length averages each kind of bond's median. The formation energy is from the elements' crystals and molecules, whose runs had their own cutoff and k-meshes, with no correction. The electrons' responses are plain r²SCAN's. The spectrum is of independent electrons on a finer mesh, with the empty bands raised by HSE06's shift. Tauc's line is fitted where α is 100,000 to 400,000 per cm. The index is at 1550 nm, from that spectrum alone. The index leaves out the defects' absorption, below the Tauc gap or under 0.25 eV in r²SCAN. A nearly gapless cell's index can be a fifth from the others'.", "check_against_measurements": {"summary": "Against measurements on chalcogenide films and glasses, this method's mean error, and its root-mean-square error in a change, were: density 3% low and 4% (32 cases, and 1 with no value); Young's modulus 14% low and 20% (32 cases); index 7% high and 11% (18 cases); dielectric constant κ 4% high and 24% (8 cases, and 2 with no value); Tauc gap 22% low and 29% (27 cases). Over amorphous materials of all sorts, they were 1% high and 2% for 50 bond lengths, and 1% high and 13% for 53 coordination numbers. Between like materials the Tauc gap did no better than predicting no change. There were too few cases to judge dielectric constant κ. No formation energy or thermal conductivity was compared.", "properties": {"density": {"bar": "met", "least_change_taken_as_resolved": "10%"}, "Young's modulus": {"bar": "missed, with an error in a change of 20%, against a bar of 13% and 44% for predicting no change", "least_change_taken_as_resolved": "22%"}, "refractive index": {"bar": "missed, with an error in a change of 11%, against a bar of 3.5% and 22% for predicting no change", "least_change_taken_as_resolved": "13%"}, "mean bond length": {"bar": "missed, with an error in a change of 2.7% among films, against a bar of 2% and 22% for predicting no change", "least_change_taken_as_resolved": "4%"}, "mean coordination number": {"bar": "missed, with an error in a change of 13% (15% among films), against a bar of 10% and 69% for predicting no change", "least_change_taken_as_resolved": "17%"}}, "failed": {"Tauc gap, between like materials": "an error in a change of 29%, against a bar of 9% and 24% for predicting no change"}}, "atoms_in_the_cell": {"Sb": 16, "Te": 81}, "density_g_per_cm3": 5.874, "youngs_modulus_gpa": 20.645, "mean_coordination": 2.598, "mean_bond_length_angstrom": 2.917, "formation_energy_ev_per_atom": 0.073, "bulk_modulus_gpa": 17.427, "shear_modulus_gpa": 7.925, "failures": [], "structure_from_the_learned_potential": {"cubic_cell_side_angstrom": 14.888, "positions_angstrom": {"Sb": [[2.861, 9.412, 8.336], [7.898, 4.902, 1.405], [5.778, 10.674, 5.068], [4.242, 2.614, 10.288], [11.7, 9.794, 3.144], [5.58, 1.652, 0.353], [9.494, 12.58, 5.152], [11.26, 14.308, 11.139], [13.581, 13.435, 4.604], [0.011, 2.31, 11.239], [0.639, 6.314, 6.654], [8.185, 13.935, 11.689], [6.494, 7.355, 7.693], [5.051, 3.126, 4.068], [12.46, 6.36, 10.096], [1.372, 14.784, 7.193]], "Te": [[9.517, 8.459, 4.743], [11.555, 12.476, 13.248], [7.307, 14.591, 8.035], [7.36, 9.265, 2.881], [1.614, 12.606, 5.177], [9.096, 11.054, 13.295], [5.179, 11.467, 13.883], [8.167, 10.031, 6.798], [6.813, 13.815, 4.768], [3.322, 3.125, 1.528], [1.359, 10.697, 0.729], [14.302, 14.005, 10.755], [10.309, 6.764, 8.259], [6.35, 13.124, 2.07], [4.954, 9.302, 0.979], [4.666, 1.003, 7.891], [5.387, 8.925, 10.049], [3.726, 14.431, 2.086], [8.316, 0.299, 14.19], [13.918, 4.115, 7.556], [1.655, 2.663, 8.987], [8.554, 5.828, 11.624], [10.9, 0.035, 4.122], [13.147, 7.417, 4.237], [8.975, 7.631, 0.499], [13.454, 12.178, 1.753], [1.973, 10.547, 10.919], [4.509, 8.194, 5.862], [10.133, 5.392, 3.139], [2.028, 8.307, 12.716], [12.314, 2.84, 10.227], [9.212, 11.578, 2.031], [10.072, 13.561, 7.847], [0.13, 0.51, 2.883], [7.096, 8.511, 13.601], [3.4, 10.522, 3.049], [0.283, 5.103, 12.06], [13.249, 7.933, 0.222], [12.721, 2.163, 1.847], [7.878, 5.62, 5.552], [2.194, 13.297, 9.549], [0.473, 10.265, 6.545], [4.583, 5.08, 8.068], [9.198, 9.872, 10.666], [5.254, 13.423, 11.478], [2.767, 4.63, 5.47], [0.827, 7.025, 1.265], [12.081, 11.077, 5.602], [0.62, 4.243, 3.71], [11.835, 4.326, 5.558], [2.039, 6.659, 9.088], [11.094, 13.775, 1.494], [13.263, 8.208, 7.266], [7.835, 1.537, 10.286], [10.206, 2.574, 6.775], [14.363, 9.856, 13.436], [13.437, 9.015, 10.114], [0.82, 8.624, 3.722], [11.251, 11.118, 9.407], [6.526, 3.335, 6.678], [5.922, 6.016, 3.243], [7.437, 2.117, 2.565], [9.241, 4.331, 9.07], [8.588, 3.011, 12.899], [2.514, 12.625, 14.015], [3.875, 5.853, 1.143], [1.175, 1.51, 14.424], [14.707, 2.047, 5.231], [11.543, 1.757, 12.705], [6.402, 11.455, 9.034], [11.175, 4.478, 0.712], [4.347, 6.752, 11.956], [3.822, 0.533, 4.67], [11.055, 6.483, 12.574], [2.92, 4.372, 12.668], [3.845, 0.708, 12.494], [4.156, 12.123, 7.428], [14.227, 3.574, 14.791], [6.066, 4.071, 13.734], [13.479, 14.552, 7.465], [14.503, 14.114, 13.625]]}}, "structure_relaxed_by_dft": {"cubic_cell_side_angstrom": 15.143, "positions_angstrom": {"Sb": [[2.946, 9.485, 8.455], [8.036, 4.794, 1.392], [5.95, 10.654, 4.99], [4.196, 2.739, 10.61], [11.794, 10.111, 3.16], [5.67, 1.518, 0.342], [9.58, 12.896, 5.311], [11.693, 14.584, 11.377], [13.602, 13.698, 4.631], [15.122, 2.516, 11.516], [0.732, 6.304, 6.764], [8.196, 14.218, 11.898], [6.708, 7.403, 7.667], [5.12, 3.112, 4.157], [12.564, 6.627, 10.309], [1.316, 14.917, 7.018]], "Te": [[9.743, 8.477, 4.772], [11.74, 12.719, 13.502], [7.506, 14.94, 8.289], [7.558, 9.253, 2.832], [1.305, 12.807, 5.011], [9.272, 11.2, 13.545], [5.278, 11.656, 14.261], [8.427, 10.106, 6.709], [6.876, 14.066, 5.1], [3.397, 2.99, 1.701], [1.325, 10.911, 0.69], [14.606, 14.353, 11.272], [10.389, 7.005, 8.525], [6.486, 13.363, 2.432], [5.067, 9.509, 0.997], [4.824, 1.266, 8.101], [5.588, 8.962, 10.095], [3.777, 14.576, 2.36], [8.367, 0.206, 14.476], [14.205, 4.147, 7.676], [1.669, 2.652, 9.25], [8.705, 5.68, 11.979], [10.953, 0.103, 4.064], [13.374, 7.621, 4.443], [9.115, 7.693, 0.499], [13.547, 12.374, 1.808], [2.221, 10.64, 11.063], [4.66, 8.299, 5.918], [10.255, 5.435, 3.171], [2.232, 8.413, 12.857], [12.517, 2.988, 10.436], [9.357, 11.712, 2.092], [10.16, 13.805, 7.95], [15.107, 0.66, 2.806], [7.339, 8.777, 13.839], [3.486, 10.584, 3.106], [0.373, 5.31, 12.327], [13.377, 8.382, 0.07], [12.935, 2.126, 1.759], [7.829, 5.655, 5.44], [2.304, 13.281, 9.326], [0.529, 10.367, 6.711], [4.825, 5.166, 8.179], [9.284, 10.045, 10.933], [5.367, 13.675, 11.558], [2.931, 4.703, 5.601], [0.47, 7.208, 1.323], [12.254, 11.325, 5.656], [0.748, 4.348, 3.861], [12.102, 4.587, 5.712], [2.16, 6.78, 9.189], [11.177, 13.981, 1.487], [13.605, 8.333, 7.206], [8.113, 1.572, 10.516], [10.412, 2.788, 6.804], [14.837, 10.125, 13.572], [13.53, 9.295, 10.434], [0.809, 8.733, 3.688], [11.427, 11.068, 9.569], [6.623, 3.267, 6.874], [5.963, 6.0, 3.133], [7.534, 2.085, 2.536], [9.46, 4.479, 9.102], [8.781, 2.963, 13.247], [2.642, 12.863, 14.41], [3.654, 5.703, 1.264], [1.176, 1.694, 14.533], [14.911, 2.134, 5.262], [11.812, 1.821, 12.915], [6.528, 11.579, 9.208], [11.513, 5.002, 0.71], [4.568, 6.871, 12.155], [3.81, 0.618, 4.846], [11.12, 6.661, 12.826], [2.98, 4.569, 12.961], [3.906, 0.652, 12.675], [4.36, 12.371, 7.592], [14.387, 3.755, 15.107], [6.176, 3.938, 14.012], [13.691, 14.834, 7.439], [14.834, 14.486, 14.072]]}}, "run_times": ["melt and quench on a learned NEP in LAMMPS, and an anneal on PET-MAD-S 1.6, 6 runs (97 to 104 atoms): 855 to 1,408 s each on 4 vCPUs (AMD EPYC).", "r²SCAN+rVV10 relaxation in VASP, 5 runs (97 to 104 atoms): 1,064 to 3,401 s each on 16 vCPUs (AMD EPYC, Intel Xeon).", "r²SCAN response to a field in VASP, with no result, 2 runs: 93 to 121 s each on 16 vCPUs (AMD EPYC).", "r²SCAN+rVV10 elastic constants in VASP, 4 runs (97 to 104 atoms): 1,480 to 2,148 s each on 16 vCPUs (AMD EPYC, Intel Xeon).", "HSE06 levels in VASP, 3 runs (97 to 104 atoms): 201 to 358 s each on 16 vCPUs (AMD EPYC, Intel Xeon).", "r²SCAN optical spectrum in VASP, 3 runs (97 to 104 atoms): 428 to 1,022 s each on 16 vCPUs (AMD EPYC, Intel Xeon).", "r²SCAN response to a field in VASP (97 atoms): 4,375 s on 16 vCPUs (Intel Xeon).", "r²SCAN+rVV10 force constants in VASP (97 atoms): 695 s on 16 vCPUs (AMD EPYC).", "r²SCAN+rVV10 elastic constants in VASP, with no result: 444 s on 16 vCPUs (AMD EPYC)."]}